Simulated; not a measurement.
{"formula": "Zr2TiCu", "space_group": "P4/mmm", "property": "plasma frequency and Fermi velocity", "method": {"name": "r²SCAN", "program": "The DFT code and BoltzTraP2 26.3.1", "known_error": "In our tests on 28 metals, its plasma frequencies missed the measured ones by 13% in the median and were mostly too high, most of all in the magnets Fe and FeSn, at 1.7 and 2.6 times the measured."}, "notes": ["BoltzTraP2 interpolated the bands from 1632 irreducible k-points. The sums over the Fermi surface are at 300 K, without spin–orbit coupling. The plasma frequency is Drude's, unscreened. All electrons are taken to have one mean free path λ, which isn't calculated. Correlations that make electrons heavier are left out."], "values": {"plasma_frequency_eV": 3.39, "rms_fermi_velocity_1e5_m_per_s": 3.58, "resistivity_times_mean_free_path_1e-16_ohm_m2": 16.4, "lowest_plasma_frequency_eV": 2.7, "highest_plasma_frequency_eV": 3.69, "resistivity_times_mean_free_path_along_best_axis_1e-16_ohm_m2": 13.8, "resistivity_times_mean_free_path_along_worst_axis_1e-16_ohm_m2": 26.4}, "structure": {"cell": {"a": 3.096, "c": 7.815}, "sites": [["Zr", "2g", 0, 0, 0.2662], ["Ti", "1c", 0.5, 0.5, 0], ["Cu", "1d", 0.5, 0.5, 0.5]], "relaxed_in": "r²SCAN", "starting_structure": "a calculated one from the Alexandria database"}, "ground_state": {"method": "r²SCAN", "program": "dft", "energy_above_hull_meV_per_atom": 39, "magnetic_order": "none"}, "notes_on_the_results": {"notes": ["The plasma frequency is 3.69 eV in the ab plane and 2.70 along c, with a root mean square of 3.39. On their own k-mesh, these sums have 0.65 states per eV and atom at the Fermi level.", "The resistivity times λ is 13.8 × 10⁻¹⁶ Ω m² in the ab plane and 26.4 along c, with a harmonic mean of 16.4."]}, "run_times": {"this_property": ["r²SCAN single point with band energies, 6 runs (4 atoms, 588 k-points): from 10 s (bands at 105 k-points) to 16 s (bands at 594 k-points) on 4 vCPUs (AMD EPYC), summing to 80 s.", "r²SCAN single point with band energies (4 atoms, 588 k-points, bands at 1,632 k-points): 10 s on 16 vCPUs (AMD EPYC).", "BoltzTraP2, band interpolation and Boltzmann transport, 4 runs (4 atoms, 5 bands): from 5 s (105 irreducible k-points) to 23 s (1,632 irreducible k-points) on 4 vCPUs (AMD EPYC), summing to 40 s.", "Together these used 11 vCPU-minutes."]}}